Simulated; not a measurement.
{"formula": "K2Zn(H2P2O7)2·2H2O", "space_group": "P-1", "property": "band gap under pressure", "method": {"name": "r²SCAN, from cells of slightly less and more volume with the shape and atoms relaxed, at 0 K", "program": "dft", "known_error": "In our tests of r²SCAN on nine mostly stiff crystals without moments, the gap's dE/d ln V was on average 1.0 eV from the measured one and its dE/dP 7 meV per GPa, though a soft crystal's error per GPa can be many times that."}, "notes": ["The remaining notes are on the crystal's structure and ground state.", "The gap in r²SCAN is typically 20 to 30% too narrow, by our tests."], "values": {"gap_slope_with_pressure_meV_per_GPa": 85.9, "gap_slope_with_log_volume_eV": -2.05, "least_direct_gap_slope_with_log_volume_eV": -1.99, "hydrostatic_bulk_modulus_GPa": 23.8}, "structure": {"cell": {"a": 6.835, "b": 7.364, "c": 7.549, "alpha": 80.39, "beta": 72.46, "gamma": 82.96}, "sites": [["K", "2i", 0.3898, 0.7611, 0.2008], ["Zn", "1a", 0, 0, 0], ["H", "2i", 0.113, 0.3133, 0.7837], ["H", "2i", 0.1278, 0.1747, 0.642], ["H", "2i", 0.2508, 0.4529, 0.0315], ["H", "2i", 0.4477, 0.2259, 0.4266], ["P", "2i", 0.179, 0.2232, 0.2539], ["P", "2i", 0.2502, 0.6873, 0.7409], ["O", "2i", 0.0487, 0.2084, 0.7657], ["O", "2i", 0.0626, 0.7345, 0.6484], ["O", "2i", 0.2079, 0.1046, 0.1027], ["O", "2i", 0.2432, 0.8242, 0.8697], ["O", "2i", 0.2417, 0.488, 0.8317], ["O", "2i", 0.2661, 0.1433, 0.413], ["O", "2i", 0.2671, 0.4153, 0.1639], ["O", "2i", 0.4343, 0.7099, 0.5591]], "relaxed_in": "r²SCAN", "starting_structure": "a measured one from the Crystallography Open Database"}, "ground_state": {"method": "r²SCAN", "program": "dft", "energy_above_hull_meV_per_atom": 0, "band_gap_eV": 5.86, "magnetic_order": "none"}, "notes_on_the_results": {"notes": ["With 2% less and more volume (steps of 0.02 in ln V), and the shape and atoms relaxed, the pressure changes by +0.50 and −0.45 GPa, which is a bulk modulus of 23.8 GPa. Each 1% of volume changes a by 0.30%, b by 0.28% and c by 0.23%, and the angles too.", "The r²SCAN gap changes by +41 meV when squeezed and by −41 meV when stretched, so dE/d ln V is −2.05 eV and dE/dP is 85.9 meV per GPa.", "The least direct gap changes by +39 meV when squeezed and by −41 meV when stretched, so its dE/d ln V is −1.99 eV and its dE/dP is 83.6 meV per GPa."]}, "run_times": {"this_property": ["r²SCAN relaxation in a fixed cell, 11 runs (31 atoms, 120 k-points): from 20 s (2 steps) to 1.8 min (10 steps) on 16 vCPUs (AMD EPYC), summing to 11 min.", "r²SCAN single point with band energies, 3 runs (31 atoms, 36 k-points, bands at 68 k-points): 11 to 16 s each on 16 vCPUs (AMD EPYC), summing to 43 s.", "Together these used 3.0 vCPU-hours."]}}